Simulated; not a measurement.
{"formula": "TiMoGa6", "space_group": "P4/mmm", "property": "relaxed structure and formation energy", "method": {"name": "r²SCAN", "program": "dft", "known_error": "On alloys and other crystals with few anions or none in our tests, it missed measured formation enthalpies by 0.05 eV per atom and volumes by 1.5% on average. Its competing phases and elements may have used any of our builds. Put on one zero, their energies agreed within 0.13 meV per atom in nine of ten, but about one magnetic run in fifty ended in another state."}, "notes": ["A learned potential took the relaxation's first steps, and DFT finished it. No distortion of lower symmetry was looked for, except any that an order of spins or orbitals brings, so the crystal may be unstable against one.", "The hull is built from a list of measured and predicted phases of these elements, in the same method. Most of those were relaxed by a learned potential and then loosely by DFT, which in a few left the potential's cell as it was.", "In our tests the cohesive energies of 22 transition metals missed by 0.4 eV per atom on average, and a compound carries its elements' errors in proportion.", "The states at the Fermi level are averaged over about 0.1 eV.", "A label such as Ga1 counts that element's sites, in the structure's order.", "The formation energy is relative to ω-Ti (lower in r²SCAN than its usual form), bcc Mo and α-Ga.", "Our list of phases has no other structure of this formula, so none was compared."], "structure": {"cell": {"a": 3.75, "c": 8.588}, "sites": [["Ti", "1a", 0, 0, 0], ["Mo", "1d", 0.5, 0.5, 0.5], ["Ga", "1b", 0, 0, 0.5], ["Ga", "1c", 0.5, 0.5, 0], ["Ga", "4i", 0, 0.5, 0.2472]], "relaxed_in": "r²SCAN", "before_relaxation": {"source": "a calculated one, made by putting other elements into a structure from the Materials Project or the Crystallography Open Database and relaxing it with the learned potential PET-OMat", "space_group": "P4/mmm", "cell": {"a": 3.789, "c": 8.68}, "sites": [["Ti", "1a", 0, 0, 0], ["Mo", "1d", 0.5, 0.5, 0.5], ["Ga", "1b", 0, 0, 0.5], ["Ga", "1c", 0.5, 0.5, 0], ["Ga", "4i", 0, 0.5, 0.2485]]}}, "values": {"formation_energy_eV_per_atom": -0.256, "energy_above_hull_meV_per_atom": 35, "cohesive_energy_eV_per_atom": 3.67, "band_gap_eV": 0.0, "states_at_fermi_level_per_eV_per_atom": 0.38, "unenhanced_sommerfeld_coefficient_mJ_per_K2_per_mol_of_atoms": 0.91, "density_g_per_cm3": 7.73, "volume_Å3_per_atom": 15.1, "magnetic_order": "none", "dimensions_of_bonding": 3, "is_polar": false, "nearest_neighbours_Å": {"Ga–Ga": 2.65, "Mo–Ga": 2.65, "Ti–Ga": 2.65}, "neighbours": {"Ti": "12 Ga (4 at 2.65 and 8 at 2.83 Å) [cuboctahedron]", "Mo": "12 Ga (4 at 2.65 and 8 at 2.87 Å) [cuboctahedron]", "Ga1": "4 Mo at 2.65 Å and 8 Ga at 2.87 Å [cuboctahedron]", "Ga2": "4 Ti at 2.65 Å and 8 Ga at 2.83 Å [cuboctahedron]", "Ga3": "8 Ga (4 at 2.65, 2 at 2.83 and 2 at 2.87 Å), 2 Ti at 2.83 Å and 2 Mo at 2.87 Å [cuboctahedron]"}, "shortest_distances_of_other_pairs_Å": {"Ti–Ti": 3.75, "Mo–Mo": 3.75}, "lowest_mixture_of_other_formulas": [{"formula": "MoGa4", "space_group": "Im-3m", "share_of_atoms": 0.625, "formation_energy_eV_per_atom": -0.175, "structure_is_by_analogy": true}, {"formula": "TiGa2", "space_group": "I4_1/amd", "share_of_atoms": 0.375, "formation_energy_eV_per_atom": -0.483, "structure_is_from": "the Materials Project"}], "energy_above_that_mixture_meV_per_atom": 35}, "notes_on_the_results": {"notes": ["The relaxed crystal is itself among the listed phases, one built by analogy with a form of TiMoAl₆.", "No lower state came from starting with parallel or opposed spins."]}, "run_times": {"relaxation_and_ground_state": ["The learned potential PET-MAD, first guess at the structure, which DFT may not use (8 atoms): 15 s on 4 vCPUs (Intel Xeon).", "r²SCAN single point, 8 runs: from 8 s (8 atoms, 256 k-points, spin-polarised, light settings) to 32 s (16 atoms, 128 k-points, spin-polarised, light settings) on 4 vCPUs (AMD EPYC), summing to 2.3 min.", "r²SCAN single point (16 atoms, 128 k-points, spin-polarised, light settings): 14 s on 16 vCPUs (AMD EPYC).", "r²SCAN relaxation (8 atoms, 294 k-points, 4 steps): 16 s on 4 vCPUs (AMD EPYC).", "r²SCAN single point with band energies (8 atoms, 384 k-points, bands at 178 k-points): 17 s on 4 vCPUs (AMD EPYC).", "Together these used 16 vCPU-minutes."]}}